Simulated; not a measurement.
{"formula": "YMg2Pd9", "space_group": "P4/mmm", "property": "optical response and colour of a metal", "method": {"name": "r²SCAN", "program": "dft", "known_error": "In our tests on 21 metals, its reflectance near 633 nm missed the measured one by 4 percentage points in the median, but by 19 to 28 in copper, TiN and AuAl₂, and in an earlier test by 38 in VN."}, "notes": ["The spectrum is that of independent particles, without local fields or spin–orbit coupling. The free electrons' damping isn't calculated, but taken as 0.1 eV. The transitions between bands are smeared by 0.1 eV, and their lifetimes, which would smooth peaks and dips, are left out.", "A reflectance is a flat surface's at normal incidence, and the colour is that of its mirror reflection in daylight. They and ε are means over polarisations. The film is free-standing and has that mean ε, and the sunlight is AM1.5G. The sphere is far smaller than the wavelength, and a value for a range is a mean over photon energy. The dip is the lowest clear local minimum from 390 to 750 nm, and its place is only rough.", "The lowest plasmon is taken as the first energy at which ε₁ rises through zero with an ε₂ under 2, or under 5 if that zero is sharp."], "values": {"unscreened_plasma_energy_of_free_electrons_eV": 4.47, "least_unscreened_plasma_energy_over_polarisations_eV": 4.16, "polarisation_of_plasmon_and_onset": "none, as they are those of the mean ε", "lowest_plasmon_eV": null, "interband_onset_eV": null, "reflectance_percent": {"450 nm": 58, "550 nm": 53, "633 nm": 50, "650 nm": 50}, "permittivity_at_633_nm": {"ε1": 1.8, "ε2": 18}, "dip_in_reflectance": {"wavelength_nm": 670, "reflectance_percent": 50}, "interband_ε2": {"0.5 eV": 63, "0.75 eV": 34, "1 eV": 21, "1.25 eV": 18, "1.5 eV": 17, "2 eV": 18, "3 eV": 12, "5 eV": 6.8}, "colour_CIELAB": {"L*": 78, "a*": -2, "b*": -5, "C*": 5}, "sunlight_absorbed_by_an_opaque_piece_percent": 40, "daylight_through_a_10_nm_film_percent": 22, "width_of_hyperbolic_range_eV": 0.0, "absorption_of_a_small_sphere_in_water_um2_per_um3": {"400 to 700 nm": 15, "700 to 1350 nm": 7.2}, "mean_interband_ε2_from_800_to_2500_nm": 27}, "structure": {"cell": {"a": 4.023, "c": 11.781}, "sites": [["Y", "1a", 0, 0, 0], ["Mg", "2g", 0, 0, 0.3396], ["Pd", "1c", 0.5, 0.5, 0], ["Pd", "2e", 0, 0.5, 0.5], ["Pd", "2h", 0.5, 0.5, 0.3382], ["Pd", "4i", 0, 0.5, 0.1773]], "relaxed_in": "r²SCAN", "starting_structure": "a calculated one from the Alexandria database"}, "ground_state": {"method": "r²SCAN", "program": "dft", "energy_above_hull_meV_per_atom": 18, "magnetic_order": "none"}, "notes_on_the_results": {"notes": ["The free electrons' plasma energy is 4.47 eV (4.6 across c and 4.2 along c). The mean ε₁ first rises through zero at 1.73 eV, but with an ε₂ of 16 that is too damped to count as a plasmon. The mean ε has no plasmon up to 24 eV.", "Up to 8 eV, the mean ε₂ of the transitions between bands has a local peak of 21 at 2.4 eV. It is already over 1 at 0.3 eV, the lowest energy that is looked at, so no onset is given.", "At 633 nm, by axis, ε is 2.9 + 16i across c and −0.45 + 20i along c. Depending on the polarisation, it reflects 48% across c and 54% along c, a contrast of 7 points by the unrounded values.", "The absorption of a small sphere of it in water has no strong, clear peak between 0.5 and 5 eV, but rises to 77 μm² per μm³ by 5 eV. The sphere's plasmon needs ε₁ near −3.5 and a small ε₂.", "From 1.64 eV to 1.77 eV, ε₁ is negative for one polarisation and positive for another, and that is the widest of several such stretches. But to count as hyperbolic it has to be larger in size than ε₂ in both, and no such range is 0.05 eV wide. Within that stretch it comes nearest at 1.71 eV, where ε is −1.2 + 15i across c and 1.4 + 19i along c."]}, "run_times": {"this_property": ["r²SCAN single point with independent-particle optics (12 atoms, 324 k-points, 162-point k-mesh for the optics, 206 bands, k·p interpolation between the k-points): 1.7 min on 4 vCPUs (AMD EPYC)."]}}